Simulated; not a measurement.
{"formula": "Ca5Ga2", "space_group": "Ibam", "property": "relaxed structure and formation energy", "method": {"name": "r²SCAN", "program": "dft", "known_error": "On alloys and other crystals with few anions or none in our tests, it missed measured formation enthalpies by 0.05 eV per atom and volumes by 1.5% on average. Its competing phases and elements may have used any of our builds. Put on one zero, their energies agreed within 0.13 meV per atom in nine of ten, but about one magnetic run in fifty ended in another state."}, "notes": ["A learned potential took the relaxation's first steps, and DFT finished it. No distortion of lower symmetry was looked for, except any that an order of spins or orbitals brings, so the crystal may be unstable against one.", "The hull is built from a list of measured and predicted phases of these elements, in the same method. Most of those were relaxed by a learned potential and then loosely by DFT, which in a few left the potential's cell as it was.", "The states at the Fermi level are averaged over about 0.1 eV.", "A label such as Ca1 counts that element's sites, in the structure's order.", "The formation energy is relative to fcc Ca and α-Ga.", "Our list of phases has no other structure of this formula, so none was compared."], "structure": {"cell": {"a": 7.597, "b": 15.709, "c": 7.069}, "sites": [["Ca", "4a", 0, 0, 0.25], ["Ca", "8g", 0, 0.2309, 0.25], ["Ca", "8j", 0.1434, 0.4174, 0], ["Ga", "8j", 0.2508, 0.6218, 0]], "relaxed_in": "r²SCAN", "before_relaxation": {"source": "a calculated one from the Alexandria database", "space_group": "Ibam", "cell": {"a": 7.65, "b": 15.781, "c": 7.072}, "sites": [["Ca", "4a", 0, 0, 0.25], ["Ca", "8g", 0, 0.2306, 0.25], ["Ca", "8j", 0.144, 0.417, 0], ["Ga", "8j", 0.2494, 0.6219, 0]]}}, "values": {"formation_energy_eV_per_atom": -0.338, "energy_above_hull_meV_per_atom": 28, "cohesive_energy_eV_per_atom": 2.64, "band_gap_eV": 0.0, "states_at_fermi_level_per_eV_per_atom": 0.22, "unenhanced_sommerfeld_coefficient_mJ_per_K2_per_mol_of_atoms": 0.51, "density_g_per_cm3": 2.68, "volume_Å3_per_atom": 30.13, "magnetic_order": "none", "dimensions_of_bonding": 3, "is_polar": false, "nearest_neighbours_Å": {"Ca–Ga": 3.06}, "neighbours": {"Ca1": "4 Ga at 3.22 Å and 8 Ca (4 at 3.48, 2 at 3.53 and 2 at 3.63 Å) [distorted cuboctahedron]", "Ca2": "4 Ga (2 at 3.11 and 2 at 3.48 Å, the nearest two 113° apart) and 9 Ca at 3.53 to 3.99 Å", "Ca3": "4 Ga (1 at 3.06, 1 at 3.31 and 2 at 3.68 Å) and 7 Ca at 3.39 to 3.99 Å", "Ga": "10 Ca at 3.06 to 3.68 Å"}, "lowest_mixture_of_other_formulas": [{"formula": "Ca28Ga11", "space_group": "Imm2", "share_of_atoms": 0.98, "formation_energy_eV_per_atom": -0.362, "structure_is_from": "the Materials Project"}, {"formula": "Ca8Ga7", "space_group": "P2_13", "share_of_atoms": 0.02, "formation_energy_eV_per_atom": -0.519, "structure_is_by_analogy": true}], "energy_above_that_mixture_meV_per_atom": 28}, "notes_on_the_results": {"notes": ["The relaxed crystal is itself among the listed phases, one built by analogy with a form of Mg₅Ga₂.", "No moments survive from a start with parallel spins.", "It has no gap, as the valence and conduction bands overlap, by at least 0.23 eV."]}, "run_times": {"relaxation_and_ground_state": ["The learned potential PET-MAD, first guess at the structure, which DFT may not use (14 atoms): 10 s on 4 vCPUs (AMD EPYC).", "r²SCAN single point, 3 runs (14 atoms): from 13 s (75 k-points, light settings) to 31 s (32 k-points, spin-polarised) on 4 vCPUs (AMD EPYC), summing to 72 s.", "r²SCAN single point (14 atoms, 240 k-points): 8 s on 16 vCPUs (AMD EPYC).", "r²SCAN relaxation (14 atoms, 96 k-points, 4 steps): 12 s on 16 vCPUs (AMD EPYC).", "r²SCAN single point with band energies, 3 runs (14 atoms, 120 k-points): from 9 s (bands at 26 k-points) to 16 s (bands at 115 k-points) on 16 vCPUs (AMD EPYC), summing to 36 s.", "Together these used 20 vCPU-minutes."]}}